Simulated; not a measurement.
{"property": "core-level binding energies and their shifts (XPS)", "surface": "bare Mo(110)", "species": "WCl5 (tungsten pentachloride), after a reaction on the surface. It is split into ClW (bonded to the surface's Mo) and 4 × Cl (bonded to the surface's Mo). Within the adsorbate 4 W–Cl bonds opened.", "structure_from": "r²SCAN+rVV10 in our DFT code relaxed it, after a search with a learned potential. That search was for the whole adsorbate and met this product on the way, so other products may lie lower, and the barrier to it wasn't calculated. In that functional it lies at -8.46 eV from the clean slab and the free adsorbate.", "series": ["Core levels of the products of the adsorption of compounds of W on bare Mo(110), changing the ligands", "Core levels of the products of the adsorption of the compounds MCl5 on bare Mo(110), changing the central atom M", "Core levels of the products of the adsorption of WCl5 on the close-packed faces of bare metals, changing the metal", "Core levels of the products of the adsorption of WCl5 on the metals, nitrides and oxides that meet in selective deposition, changing the surface"], "slab": "The slab was cut from the bulk crystal, with 4 atomic layers. The lowest 2 are held at the bulk's places. Here its cell has 64 Mo, W and 5 Cl in all, on 1.12 nm², which makes 0.89 of the added species per nm².", "definition": "A binding energy is the energy that takes one electron out of that atom's core shell, with the other electrons relaxed and the nuclei held, as in the main line of an X-ray photoelectron spectrum (XPS). It counts from the Fermi level. For a shift from a gas, the clean face's work function is added. A shift is this line less the other, so that a positive one is a higher binding energy. Its initial-state part is the change in the depth of the shell's Kohn–Sham level without a hole, and its final-state part is the rest, which is negative where the hole is better screened. Satellites, multiplets and vibrations are left out.", "method": "Plane-wave PAW DFT in VASP 6.6.1, in r²SCAN, RPBE and PBEsol, all on that one structure, with a cutoff of 450 eV, real-space projectors, Gaussian smearing of 0.15 eV, a Γ-centred 3×3 mesh, and the Coulomb kernel cut off across the vacuum. The PAW files are Mo_sv, W_sv_GW and Cl_GW. Each energy is the difference of two self-consistent total energies, with and without the hole (ΔSCF). The hole is spherical and has no spin, and the rest of the core is frozen. The runs have no spin. The electron goes to the Fermi level. Our own classical correction, for a charge and its mirror image with the calculated dipole, takes out the repulsion of the hole's periodic images. Charges are Bader's, from critic2, and count the hole's own. They're only a rough guide to a shift, since a hole makes its atom's basin swell, and the border between two atoms of one element moves easily. So a species' gain of Bader electrons overstates what the hole draws from the slab, most of all where its atom is bonded to the surface. A bond here is a distance within about 0.4 Å of the sum of two covalent radii.", "scale": "The calculation gives only differences, so each functional is made to match one measured line of each element, which no shift depends on: W 4f7/2 at 31.4 eV from the Fermi level in tungsten (as given by the X-Ray Data Booklet); Cl 2p3/2 at 207.39 eV in HCl gas (as given by Beach, 1985); Mo 3d5/2 at 227.9 eV from the Fermi level in molybdenum (as given by the X-Ray Data Booklet).", "known_errors": "Our lab check was on faces of metals, clean and with atoms or small molecules. r²SCAN missed 19 measured shifts of the substrate's own top atoms by 0.07 eV on average, or 20% of their mean size (RPBE by 0.06 eV and PBEsol by 0.06 eV), and by 0.1 at most, and had the right sign in 15 of the 15 of 0.2 eV or more. It missed 34 binding energies by 0.20 eV on average, or 0.05% (RPBE by 0.26 eV and PBEsol by 0.27 eV), and by 0.7 at most. In a change of those from one species or surface to another it missed by 0.29 eV, or 23% of the changes' mean size. That met our own marks. It had no case like this one, with such a species on this sort of substrate, so these values' errors may be larger. A transition metal's own line in a compound is less sure: r²SCAN missed 6 measured shifts of Ti, Cr, Fe and Co between gases by 0.45 eV on average, or 18% (HSE06 by 0.30 eV). The scale of W is set in a metallic crystal, and carries over to other materials less well. On such scales r²SCAN's binding energies of gases were off from measurements by -0.1 to +0.1 eV for Sn, -1.2 to -0.3 eV for Ti, -1.1 to -0.3 eV for Cr, +0.3 to +0.4 eV for Fe and +0.2 to +0.9 eV for Co (at most 0.3%), and no other element was tested. A distance between such a line and another element's has that error too, and shifts between like compounds should be surer. On the molecules by which we chose the PAW files, r²SCAN's shifts differed on average from those of all-electron PySCF, whose whole core relaxes, by 0.07 eV for W (1%; 4 molecules; 0.03 eV in the final-state part alone), 0.09 eV for Cl (3%; 7 molecules; 0.03 eV in the final-state part alone) and 0.17 eV for Mo (3%; 4 molecules; 0.04 eV in the final-state part alone). In tests on Al, Cu or Ru, a line moved by 0.02 eV on average and 0.07 at most with the holes twice as far apart, at the same coverage (6 holes, in PBEsol); by 0.01 eV on average and 0.02 at most with a finer k-mesh (6 holes, in PBEsol); by 0.04 eV on average and 0.14 at most with a cutoff of 600 eV and exact projectors (6 holes, in r²SCAN). At the top of a tall species the holes' distance moved one by 0.11 eV. No thicker slab of a metal was tested. No shift of a surface species from a free molecule was checked against measurements, and such a one also has the error of the face's vacuum level. The lines are for this coverage, and include the field of the species in the other cells. In three PBEsol tests outside metals, a quarter of the coverage moved a line by 0.14 to 0.37 eV, or 14 to 27% of the species' change to the vacuum level. A line also depends on its structure: bonds 0.02 Å shorter moved one molecule's Hf 4f by 0.22 eV.", "substrate": {"about": "Its own lines are of a hole in a supercell of 64 atoms of the bulk crystal, at the slab's calculated lattice. The scales' crystals have lattices of their own, so even a pure metal's line can differ a little from the one that sets its scale.", "binding_energy_eV": {"Mo 3d5/2": {"r²SCAN": 227.9, "RPBE": 227.9, "PBEsol": 227.9}}, "clean_face's_work_function_eV": {"r²SCAN": 4.63, "RPBE": 4.45, "PBEsol": 4.74}, "work_function_with_the_species_in_r²SCAN_eV": 4.97}, "lines": [{"line": "W 4f7/2", "atom": "W1", "which_is": "W in ClW, bonded to Cl, and to 4 Mo of the surface", "atoms_like_it_with_itself": 1, "bond_lengths_ang": {"Cl": [2.29], "surface Mo": [2.46, 2.47, 2.68, 2.68]}, "height_over_the_clean_face's_outermost_heavy_atom_ang": 1.9, "binding_energy_eV": {"r²SCAN": 30.94, "RPBE": 30.95, "PBEsol": 30.97}, "shifts": [{"from": "free WF6's W bonded to 6 F", "eV": {"r²SCAN": -10.29, "RPBE": -9.78, "PBEsol": -9.47}, "initial-state_part_in_r²SCAN_eV": -5.98, "final-state_part_in_r²SCAN_eV": -4.31}], "in_r²SCAN": {"bader_charge_without_and_with_the_hole_e": [0.48, 0.03], "species'_gain_of_bader_electrons_with_the_hole": 1.38, "correction_for_the_hole's_images_already_included_eV": 0.0}}, {"line": "Cl 2p3/2", "atom": "Cl2", "which_is": "Cl, bonded to 3 Mo of the surface", "atoms_like_it_with_itself": 4, "bond_lengths_ang": {"surface Mo": [2.47, 2.54, 2.6]}, "height_over_the_clean_face's_outermost_heavy_atom_ang": 2.0, "binding_energy_eV": {"r²SCAN": 199.36, "RPBE": 199.4, "PBEsol": 199.45}, "shifts": [{"from": "free HCl's Cl bonded to H", "eV": {"r²SCAN": -3.39, "RPBE": -3.55, "PBEsol": -3.2}, "initial-state_part_in_r²SCAN_eV": 0.93, "final-state_part_in_r²SCAN_eV": -4.32}], "in_r²SCAN": {"bader_charge_without_and_with_the_hole_e": [-0.61, -0.1], "species'_gain_of_bader_electrons_with_the_hole": 0.6, "correction_for_the_hole's_images_already_included_eV": 0.0}}, {"line": "Cl 2p3/2", "atom": "Cl3", "which_is": "Cl in ClW, bonded to W", "atoms_like_it_with_itself": 1, "bond_lengths_ang": {"W": [2.29]}, "height_over_the_clean_face's_outermost_heavy_atom_ang": 4.1, "doubt": "The hole draws much of an electron from the slab, although it lies over 4 Å above the surface. That state may be weak in a spectrum, whose main line would then lie higher.", "binding_energy_eV": {"r²SCAN": 198.36, "RPBE": 198.41, "PBEsol": 198.4}, "shifts": [{"from": "free HCl's Cl bonded to H", "eV": {"r²SCAN": -4.4, "RPBE": -4.54, "PBEsol": -4.25}, "initial-state_part_in_r²SCAN_eV": -0.71, "final-state_part_in_r²SCAN_eV": -3.69}], "in_r²SCAN": {"bader_charge_without_and_with_the_hole_e": [-0.59, 0.01], "species'_gain_of_bader_electrons_with_the_hole": 0.92, "correction_for_the_hole's_images_already_included_eV": -0.1}}, {"line": "Mo 3d5/2", "atom": "Mo4", "which_is": "surface Mo bonded to 10 Mo, and to 2 Cl and W of the species", "atoms_like_it_with_itself": 2, "bond_lengths_ang": {"Mo": "2.72 to 3.28", "species Cl": [2.59, 2.6], "species W": [2.68]}, "height_over_the_clean_face's_outermost_heavy_atom_ang": 0.3, "binding_energy_eV": {"r²SCAN": 227.9, "RPBE": 227.87, "PBEsol": 227.89}, "shifts": [{"from": "the substrate's own line", "eV": {"r²SCAN": 0.0, "RPBE": -0.02, "PBEsol": -0.01}, "initial-state_part_in_r²SCAN_eV": 0.19, "final-state_part_in_r²SCAN_eV": -0.19}], "in_r²SCAN": {"bader_charge_without_and_with_the_hole_e": [0.38, -0.07], "correction_for_the_hole's_images_already_included_eV": 0.0}}, {"line": "Mo 3d5/2", "atom": "Mo5", "which_is": "surface Mo bonded to 10 Mo, and to Cl of the species", "atoms_like_it_with_itself": 8, "bond_lengths_ang": {"Mo": "2.62 to 3.16", "species Cl": [2.47]}, "height_over_the_clean_face's_outermost_heavy_atom_ang": 0.0, "binding_energy_eV": {"r²SCAN": 227.62, "RPBE": 227.62, "PBEsol": 227.63}, "shifts": [{"from": "the substrate's own line", "eV": {"r²SCAN": -0.27, "RPBE": -0.27, "PBEsol": -0.27}, "initial-state_part_in_r²SCAN_eV": -0.16, "final-state_part_in_r²SCAN_eV": -0.11}], "in_r²SCAN": {"bader_charge_without_and_with_the_hole_e": [0.15, -0.28], "range_of_the_like_atoms'_initial-state_shifts_from_this_one_eV": [0.0, 0.23], "correction_for_the_hole's_images_already_included_eV": 0.0}}, {"line": "Mo 3d5/2", "atom": "Mo6", "which_is": "surface Mo bonded to 10 Mo, and to W of the species", "atoms_like_it_with_itself": 2, "bond_lengths_ang": {"Mo": "2.66 to 3.20", "species W": [2.46]}, "height_over_the_clean_face's_outermost_heavy_atom_ang": 0.0, "binding_energy_eV": {"r²SCAN": 227.47, "RPBE": 227.48, "PBEsol": 227.47}, "shifts": [{"from": "the substrate's own line", "eV": {"r²SCAN": -0.42, "RPBE": -0.42, "PBEsol": -0.43}, "initial-state_part_in_r²SCAN_eV": -0.46, "final-state_part_in_r²SCAN_eV": 0.04}], "in_r²SCAN": {"bader_charge_without_and_with_the_hole_e": [0.0, -0.48], "correction_for_the_hole's_images_already_included_eV": 0.0}}], "agreement_of_the_functionals": {"shifts_whose_sign_they_agree_on": 5, "shifts_whose_sign_they_disagree_on": 0, "other_shifts_within_0.1_eV_of_zero_in_one_or_more": 1, "their_mean_span": "0.25 eV, or 8% of the shifts' mean size"}, "clean_face's_top_atoms'_binding_energies_in_r²SCAN_eV": ["Mo bonded to 10 Mo, 0.0 Å deep: 227.71", "Mo bonded to 14 Mo, 2.1 Å deep: 228.03"], "structure": {"about": "In Å, with z along the outward normal. The atoms with lines are numbered, and the rest of the species and the slab's nearest atoms follow.", "cell_ang": [[10.891, 0.0, 0.0], [-3.63, 10.268, 0.0], [0.0, 0.0, 21.0]], "atoms": ["W1 0.00 0.00 0.00", "Cl2 -3.55 0.39 0.13", "Cl3 0.01 0.01 2.29", "Mo4 1.78 -1.26 -1.56", "Mo5 -2.84 3.92 -1.85", "Mo6 0.92 1.30 -1.88", "Cl -1.55 3.21 0.13", "Cl 1.55 -3.22 0.13", "Cl 3.55 -0.39 0.13", "Mo -0.92 -1.31 -1.88", "Mo 2.83 -3.93 -1.85", "Mo 4.64 -1.37 -1.85", "Mo -4.65 1.36 -1.85", "Mo 0.01 -3.83 -1.79", "Mo -0.01 3.83 -1.79", "Mo 3.61 1.27 -1.79", "Mo -3.61 -1.27 -1.79", "Mo -1.78 1.26 -1.56", "Mo -3.62 2.55 -3.94", "Mo -5.45 3.85 -1.85", "Mo -1.82 5.13 -3.96", "Mo 0.00 0.00 -4.00", "Mo 1.83 2.59 -4.01", "Mo 0.90 -2.58 -3.96", "Mo 2.73 0.01 -3.96", "Mo -4.56 5.13 -4.01", "Mo -0.90 2.58 -3.97", "Mo 2.70 3.82 -1.89", "Mo 3.61 -2.56 -3.94"]}, "run_times": ["the ground state of a slab in VASP, in PBEsol and then RPBE and then r²SCAN (70 atoms): 2,527 s on 16 vCPUs (AMD EPYC).", "a core hole of a slab in VASP, in PBEsol and then RPBE and then r²SCAN, 6 runs (70 atoms): 2,433 to 4,955 s each on 16 vCPUs (AMD EPYC, Intel Xeon)."]}